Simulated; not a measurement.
{"formula": "MoC0.5P0.5", "space_group": "P-6m2", "property": "random alloy", "of": {"alloy": "MoC1-xPx", "x": 0.5}, "method": {"name": "r²SCAN on a special quasirandom cell of 60 atoms, at 0 K and without the entropy of mixing", "program": "The DFT code, and icet 4.0 for the arrangement", "known_error": "We have no test on such alloys, and in our tests on eight alloys of two metals, the mixing energy missed the measured or fitted one by 17 meV per atom on average, and by 48 in Cu–Au."}, "notes": ["Neither end member was found to have moments, and the cell was calculated without spin.", "The distances are means over each shared site's 6 nearest atoms.", "The formation energy is relative to bcc Mo, graphite and black P (measured enthalpies usually start from red P or else from white P, which lies higher).", "Our list of phases has no other structure of this formula, so none was compared."], "values": {"mixing_energy_meV_per_atom": 184.2, "interaction_parameter_eV_per_shared_site": 1.474, "formation_energy_eV_per_atom": -0.25, "density_g_per_cm3": 7.85, "volume_Å3_per_atom": 12.42, "volume_above_vegards_law_percent": 1.3, "mean_nearest_neighbour_distances_Å": {"Mo–C": 2.28, "Mo–P": 2.39}}, "structure": {"cell": {"a": 3.091, "c": 3.003}, "sites": [["Mo", "1a", 0, 0, 0], [{"C": 0.5, "P": 0.5}, "1d", "1/3", "2/3", 0.5]], "relaxed_in": "r²SCAN", "starting_structure": "one between the relaxed MoC and MoP, both begun in the structure of MoC, which is a calculated one from the Materials Project"}, "ground_state": {"method": "r²SCAN", "program": "dft", "energy_above_hull_meV_per_atom": 184}, "notes_on_the_results": {"notes": ["The mixing energy takes the end members on the cell's own k-points, and would be 184.3 meV per atom with them on their usual meshes. In our tests on small cells of metals, the k-points left errors of up to 4 meV per atom in the mixing energy.", "The structure is the supercell's average, in MoC's symmetry, and the atoms lie up to 0.20 Å from its sites. A learned potential took the relaxation's first steps, and DFT finished it."]}, "run_times": {"this_property": ["r²SCAN single point, 10 runs (2 atoms): from 4 s (8×8×8 k-mesh, spin-polarised) to 40 s (4,500 k-points) on 4 vCPUs (AMD EPYC), summing to 2.1 min.", "r²SCAN single point (60 atoms, 150 k-points): 3.6 min on 16 vCPUs (AMD EPYC).", "r²SCAN relaxation, 4 runs (2 atoms): from 8 s (5,202 k-points, 6 steps) to 18 s (21×21×21 k-mesh, 5 steps) on 4 vCPUs (AMD EPYC), summing to 54 s.", "r²SCAN relaxation (60 atoms, 4×4×4 k-mesh, 5 steps): 3.4 min on 16 vCPUs (AMD EPYC).", "r²SCAN single point with band energies, 2 runs (2 atoms): 8 s (14×14×14 k-mesh, bands at 642 k-points) and 8 s (12×12×12 k-mesh, bands at 502 k-points) on 4 vCPUs (AMD EPYC).", "The learned potential PET-MAD, first guess at the structure, which DFT may not use (2 atoms): 12 s on 4 vCPUs (AMD EPYC).", "The learned potential PET-MAD, relaxations of the shaken end members, with the choice of their supercell (60 atoms): 37 s on 4 vCPUs (AMD EPYC).", "icet and the learned potential PET-MAD, search for a special quasirandom structure, and its relaxation to start DFT from (60 atoms): 35 s on 4 vCPUs (AMD EPYC).", "Together these used 2.2 vCPU-hours.", "Its runs, timed or not, include those on its pure end members."]}}